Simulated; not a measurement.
{"material": "amorphous Al₁O₁.₂₉N₀.₁₄ on GaSb", "family": "amorphous insulators on silicon, germanium and other cubic channels", "design": {"channel": "GaSb", "host": "Al", "guest": null, "share": 0.3, "nitrogen": 0.1}, "what": "one periodic stack of amorphous Al₁O₁.₂₉N₀.₁₄ and GaSb(001), with two interfaces", "formula": "Al78Ga48N12O111Sb40", "method": "A stack is periodic, with two abrupt interfaces on GaSb(001), and has no native oxide, interlayer, hydrogen or fixed charge. Both of the channel's faces end in Ga. The insulator has just enough extra anions to take the electrons of the faces' cut bonds. The insulator was melted and quenched between the faces by the learned potential PET-MAD, with every mass set to 25 u, under restraints that keep the channel whole, its back bonds free of anions, the anions apart and the film unpolarised. Then r²SCAN relaxed it for up to about eight steps at one k-point, with the channel's inner planes held, and lined up the two sides by the potentials at their atoms. The insulator's edges are medians over 6 cells of the glass alone, which PET-MAD quenched and r²SCAN relaxed. They are from PBE0 with 1/ε∞ of exact exchange, in one snapshot of PET-MAD's zero-point and 300 K vibrations. The channel's edges are HSE06's at r²SCAN's lattice, with the valence edge raised as spin–orbit coupling raises r²SCAN's. The code is our DFT code, but for the channel's lattice and spin–orbit shift and the glass's ε∞, which are VASP's.", "check_against_measurements": {"summary": "This method failed its check, against internal photoemission from one group on 12 channels and photoemission from seven groups on silicon. Between channels, a change in the insulator's conduction edge over the channel's valence edge was 0.68 eV off (root mean square), where 0.5 was allowed and predicting no change gives 0.70. A change of insulator was 0.69 eV off for electrons, against 0.64, and 0.87 for holes, against 0.92. Without silica, both were about twice as far off as predicting no change. Against internal photoemission, the conduction edges of insulators other than silica lay 0.5 eV too low on silicon, on average, and 0.5 eV too high on germanium. Barriers for holes were 0.7 eV too high on average, and Al₂O₃'s and HfO₂'s on silicon 0.9 to 2.3 eV too high. Nine of the alloy channels weren't compared, SiGe among them. The channel's gap, which the barrier for electrons subtracts, is unchecked, as are the density, the permittivity and the bonds.", "properties": {}}, "caveats": ["The potential feels no long-range field, and it sets where the ions near the interface end up, and so the interface's dipole. Melting eight pairs again in r²SCAN moved their mean barriers by up to 0.7 eV, and the standard errors leave that out.", "A stack has a gap if r²SCAN gives it over 0.3 eV at its one k-point. The others are averaged in, and the mean is unsound if they are the majority.", "By our own rule, a cell is partly crystallised if its cations' strongest Bragg peak is over half a perfect crystal's. Glassy ones have 0.15 to 0.4 of it, and some lie between.", "The hybrid's gaps of these glasses can miss those of real films by about 2 eV either way. Silica's is 9.9 eV against a measured 8.9 (Afanas'ev and Stesmans, 2000)."], "against_photoemission": "This very pair wasn't compared. In the check's Al₂O₃ on GaSb, the insulator's conduction edge over the channel's valence edge is within 0.1 eV of one group's measured value, and the barrier for holes is 1.14 eV above what follows from that group's gap of the insulator. Nitrogen moves the valence edge, and this design may miss by another amount.", "this_stack": {"electron_barrier_ev": 2.401, "hole_barrier_ev": 3.562, "r2scan_gap_at_one_k_point_ev": 1.072}, "mean_of_all_stacks": {"electron_barrier_ev": 2.209, "hole_barrier_ev": 3.754, "percent_with_a_gap": 100.0}, "partly_crystallised": false, "strongest_bragg_peak_of_the_cations": 0.157, "mean_atom_of_the_channel_faces": {"bonds_to_insulator_anions": 1.938, "bonds_to_insulator_cations": 0.25, "bonds_along_the_face": 0.0, "share_with_under_four_bonds": 0.125}, "largest_force_left_ev_angstrom": 0.111, "quench_ps": 13.8, "structure_from_learned_potential": {"lattice_angstrom": [[12.272, 0.0, 0.0], [0.0, 12.272, 0.0], [0.0, 0.0, 32.708]], "sites_fractional": [["Ga", 0.0576, 0.0405, 0.4739], ["Ga", 0.2515, 0.2207, 0.4683], ["Ga", 0.9788, 0.4951, 0.4756], ["Ga", 0.2598, 0.7551, 0.4533], ["Ga", 0.4603, 0.9688, 0.4599], ["Ga", 0.7764, 0.2892, 0.481], ["Ga", 0.5564, 0.5198, 0.4766], ["Ga", 0.7389, 0.7441, 0.4645], ["Sb", 0.1255, 0.3764, 0.4297], ["Sb", 0.3748, 0.1238, 0.4144], ["Sb", 0.1156, 0.8815, 0.4193], ["Sb", 0.399, 0.6174, 0.4226], ["Sb", 0.639, 0.3755, 0.425], ["Sb", 0.8869, 0.1393, 0.4336], ["Sb", 0.6239, 0.8791, 0.4213], ["Sb", 0.8791, 0.6266, 0.4218], ["Ga", 0.003, 0.2556, 0.3786], ["Ga", 0.2464, 0.9978, 0.3724], ["Ga", 0.9977, 0.7504, 0.3739], ["Ga", 0.2542, 0.5007, 0.3791], ["Ga", 0.5062, 0.2566, 0.3753], ["Ga", 0.7596, 0.0105, 0.3792], ["Ga", 0.5029, 0.75, 0.374], ["Ga", 0.752, 0.5017, 0.3753], ["Sb", 0.125, 0.125, 0.3283], ["Sb", 0.375, 0.375, 0.3283], ["Sb", 0.125, 0.625, 0.3283], ["Sb", 0.375, 0.875, 0.3283], ["Sb", 0.625, 0.125, 0.3283], ["Sb", 0.875, 0.375, 0.3283], ["Sb", 0.625, 0.625, 0.3283], ["Sb", 0.875, 0.875, 0.3283], ["Ga", 0.0, 0.0, 0.2814], ["Ga", 0.25, 0.25, 0.2814], ["Ga", 0.0, 0.5, 0.2814], ["Ga", 0.25, 0.75, 0.2814], ["Ga", 0.5, 0.0, 0.2814], ["Ga", 0.75, 0.25, 0.2814], ["Ga", 0.5, 0.5, 0.2814], ["Ga", 0.75, 0.75, 0.2814], ["Sb", 0.125, 0.375, 0.2345], ["Sb", 0.375, 0.125, 0.2345], ["Sb", 0.125, 0.875, 0.2345], ["Sb", 0.375, 0.625, 0.2345], ["Sb", 0.625, 0.375, 0.2345], ["Sb", 0.875, 0.125, 0.2345], ["Sb", 0.625, 0.875, 0.2345], ["Sb", 0.875, 0.625, 0.2345], ["Ga", 0.0, 0.25, 0.1876], ["Ga", 0.25, 0.0, 0.1876], ["Ga", 0.0, 0.75, 0.1876], ["Ga", 0.25, 0.5, 0.1876], ["Ga", 0.5, 0.25, 0.1876], ["Ga", 0.75, 0.0, 0.1876], ["Ga", 0.5, 0.75, 0.1876], ["Ga", 0.75, 0.5, 0.1876], ["Sb", 0.125, 0.125, 0.1407], ["Sb", 0.375, 0.375, 0.1407], ["Sb", 0.125, 0.625, 0.1407], ["Sb", 0.375, 0.875, 0.1407], ["Sb", 0.625, 0.125, 0.1407], ["Sb", 0.875, 0.375, 0.1407], ["Sb", 0.625, 0.625, 0.1407], ["Sb", 0.875, 0.875, 0.1407], ["Ga", 0.0005, 0.0011, 0.0943], ["Ga", 0.2521, 0.2515, 0.0926], ["Ga", 0.9962, 0.5096, 0.0943], ["Ga", 0.2516, 0.7476, 0.0944], ["Ga", 0.5022, 0.9977, 0.0941], ["Ga", 0.7445, 0.2543, 0.0964], ["Ga", 0.4993, 0.5001, 0.0921], ["Ga", 0.753, 0.7494, 0.0914], ["Sb", 0.1309, 0.3967, 0.0493], ["Sb", 0.3998, 0.144, 0.0487], ["Sb", 0.1358, 0.8797, 0.0474], ["Sb", 0.3711, 0.6269, 0.0432], ["Sb", 0.6353, 0.3812, 0.0461], ["Sb", 0.8761, 0.1364, 0.0533], ["Sb", 0.6318, 0.8807, 0.0458], ["Sb", 0.893, 0.6397, 0.0417], ["Ga", 0.9953, 0.2722, 0.0109], ["Ga", 0.3056, 0.9801, 0.0153], ["Ga", 0.0414, 0.758, 0.9908], ["Ga", 0.2153, 0.5397, 0.9935], ["Ga", 0.5529, 0.2437, 0.9905], ["Ga", 0.7381, 0.0407, 0.005], ["Ga", 0.4809, 0.7768, 0.0027], ["Ga", 0.7991, 0.4748, 0.003], ["O", 0.4588, 0.6109, 0.763], ["N", 0.0037, 0.0859, 0.9043], ["O", 0.2308, 0.0086, 0.8605], ["N", 0.8254, 0.8052, 0.6726], ["Al", 0.1135, 0.9022, 0.5724], ["Al", 0.3542, 0.8165, 0.582], ["O", 0.9613, 0.1962, 0.6072], ["Al", 0.8047, 0.9313, 0.6445], ["Al", 0.7156, 0.6606, 0.5401], ["Al", 0.4907, 0.6149, 0.5606], ["Al", 0.6744, 0.2209, 0.9021], ["Al", 0.3823, 0.3936, 0.9378], ["Al", 0.8641, 0.205, 0.7878], ["Al", 0.4718, 0.9051, 0.9327], ["Al", 0.5937, 0.5702, 0.6508], ["O", 0.171, 0.7588, 0.8664], ["Al", 0.5786, 0.5453, 0.8423], ["Al", 0.6812, 0.778, 0.6933], ["O", 0.2427, 0.5785, 0.8052], ["O", 0.4256, 0.8707, 0.8819], ["O", 0.7504, 0.5345, 0.558], ["O", 0.0165, 0.9518, 0.831], ["O", 0.4593, 0.046, 0.829], ["Al", 0.8721, 0.4697, 0.5499], ["O", 0.5369, 0.0293, 0.7029], ["O", 0.6519, 0.0834, 0.7753], ["Al", 0.3585, 0.1854, 0.9271], ["O", 0.5975, 0.7129, 0.5661], ["O", 0.9022, 0.3677, 0.982], ["Al", 0.1765, 0.6713, 0.9107], ["Al", 0.0469, 0.3148, 0.6086], ["N", 0.6378, 0.3234, 0.6072], ["O", 0.3101, 0.637, 0.9135], ["O", 0.298, 0.55, 0.622], ["Al", 0.3401, 0.5449, 0.6736], ["Al", 0.5044, 0.4953, 0.7279], ["N", 0.4162, 0.185, 0.6506], ["Al", 0.0981, 0.0536, 0.8568], ["N", 0.1886, 0.0952, 0.504], ["Al", 0.4533, 0.754, 0.7669], ["N", 0.0391, 0.4625, 0.7126], ["O", 0.4035, 0.0545, 0.9172], ["Al", 0.8316, 0.2786, 0.6163], ["O", 0.3105, 0.1121, 0.5853], ["O", 0.3871, 0.2235, 0.7251], ["O", 0.7729, 0.1544, 0.5949], ["O", 0.3635, 0.7688, 0.8103], ["O", 0.5606, 0.7928, 0.8016], ["Al", 0.4737, 0.3096, 0.8469], ["O", 0.7555, 0.2868, 0.7833], ["O", 0.0239, 0.4948, 0.8107], ["O", 0.8843, 0.0755, 0.7636], ["Al", 0.2274, 0.8594, 0.6625], ["Al", 0.022, 0.5979, 0.6919], ["O", 0.0284, 0.8503, 0.9481], ["O", 0.7253, 0.8923, 0.5991], ["O", 0.4026, 0.2715, 0.9686], ["Al", 0.7249, 0.5543, 0.7634], ["Al", 0.2904, 0.9776, 0.5118], ["O", 0.3492, 0.2514, 0.8231], ["Al", 0.2506, 0.4198, 0.5944], ["Al", 0.7665, 0.5729, 0.9012], ["O", 0.0982, 0.5587, 0.8907], ["O", 0.5732, 0.8416, 0.6603], ["Al", 0.8718, 0.7616, 0.7245], ["Al", 0.1061, 0.1606, 0.6928], ["Al", 0.4999, 0.1627, 0.698], ["O", 0.2586, 0.4822, 0.5434], ["Al", 0.3805, 0.3099, 0.6802], ["Al", 0.0524, 0.8101, 0.8372], ["Al", 0.0525, 0.0233, 0.6355], ["O", 0.7816, 0.7807, 0.5194], ["Al", 0.1822, 0.1459, 0.5608], ["O", 0.8269, 0.9866, 0.9629], ["O", 0.6411, 0.9608, 0.5262], ["O", 0.9488, 0.8833, 0.74], ["Al", 0.6205, 0.4472, 0.9326], ["Al", 0.3248, 0.5529, 0.7611], ["O", 0.6848, 0.5895, 0.8116], ["O", 0.1308, 0.7858, 0.7913], ["N", 0.4974, 0.4884, 0.5288], ["O", 0.6891, 0.2517, 0.5219], ["Al", 0.0818, 0.1972, 0.9305], ["O", 0.4271, 0.0214, 0.5139], ["O", 0.7389, 0.0931, 0.8972], ["Al", 0.3759, 0.2939, 0.7721], ["O", 0.9169, 0.9858, 0.6198], ["N", 0.7386, 0.6924, 0.7392], ["O", 0.1404, 0.6588, 0.5727], ["O", 0.6882, 0.4828, 0.6735], ["Al", 0.3702, 0.0007, 0.8658], ["Al", 0.4477, 0.6373, 0.9182], ["O", 0.8892, 0.579, 0.6669], ["O", 0.104, 0.6654, 0.6586], ["O", 0.6032, 0.3061, 0.9367], ["O", 0.1735, 0.8595, 0.7097], ["O", 0.291, 0.7654, 0.6271], ["O", 0.6786, 0.6839, 0.6415], ["Al", 0.1135, 0.2422, 0.781], ["O", 0.1593, 0.2815, 0.5752], ["O", 0.2455, 0.4404, 0.9469], ["O", 0.1996, 0.3578, 0.7813], ["O", 0.6234, 0.2386, 0.7066], ["O", 0.482, 0.4996, 0.9393], ["O", 0.8891, 0.6924, 0.5898], ["O", 0.3303, 0.884, 0.4729], ["O", 0.6076, 0.9283, 0.932], ["O", 0.1249, 0.1844, 0.8314], ["Al", 0.6447, 0.3415, 0.6644], ["Al", 0.832, 0.6859, 0.6373], ["O", 0.0831, 0.0476, 0.5772], ["O", 0.6538, 0.6337, 0.4897], ["Al", 0.5365, 0.4122, 0.5825], ["O", 0.4953, 0.7455, 0.9481], ["O", 0.3954, 0.9002, 0.9815], ["Al", 0.8717, 0.1464, 0.8858], ["Al", 0.5267, 0.9983, 0.5514], ["O", 0.9775, 0.2926, 0.7762], ["Al", 0.6585, 0.2098, 0.5706], ["O", 0.3894, 0.4261, 0.7512], ["O", 0.0024, 0.0634, 0.6857], ["Al", 0.24, 0.623, 0.5358], ["Al", 0.7658, 0.9149, 0.5431], ["O", 0.6615, 0.8769, 0.7347], ["O", 0.3929, 0.3035, 0.8944], ["O", 0.3484, 0.9509, 0.6589], ["Al", 0.3732, 0.3993, 0.5294], ["Al", 0.0795, 0.809, 0.7417], ["Al", 0.9065, 0.0087, 0.7179], ["O", 0.0797, 0.2775, 0.6641], ["Al", 0.0005, 0.6924, 0.5566], ["O", 0.0834, 0.1829, 0.982], ["O", 0.0308, 0.8258, 0.5424], ["Al", 0.8798, 0.9867, 0.81], ["O", 0.9715, 0.5661, 0.528], ["O", 0.8494, 0.9051, 0.8943], ["N", 0.7911, 0.8693, 0.8134], ["Al", 0.9723, 0.4361, 0.7613], ["O", 0.5367, 0.1295, 0.5743], ["O", 0.1948, 0.6676, 0.49], ["N", 0.7545, 0.4927, 0.9497], ["O", 0.1961, 0.3897, 0.8619], ["O", 0.9129, 0.3836, 0.5908], ["Al", 0.9802, 0.574, 0.8565], ["Al", 0.5632, 0.128, 0.8129], ["Al", 0.1315, 0.4054, 0.6765], ["Al", 0.4249, 0.2066, 0.5945], ["O", 0.9957, 0.6915, 0.7312], ["O", 0.1778, 0.0929, 0.6532], ["O", 0.4805, 0.587, 0.6842], ["O", 0.5008, 0.388, 0.681], ["O", 0.6528, 0.4925, 0.8837], ["Al", 0.4767, 0.7808, 0.8454], ["N", 0.9514, 0.7134, 0.8489], ["O", 0.2188, 0.2028, 0.9093], ["Al", 0.6658, 0.0176, 0.7291], ["O", 0.4818, 0.8865, 0.5852], ["Al", 0.1648, 0.46, 0.8161], ["Al", 0.8313, 0.4593, 0.6884], ["O", 0.889, 0.4994, 0.8876], ["O", 0.8763, 0.3956, 0.501], ["Al", 0.7346, 0.9634, 0.92], ["Al", 0.2377, 0.252, 0.8567], ["O", 0.8391, 0.477, 0.7442], ["O", 0.6392, 0.128, 0.9795], ["O", 0.0323, 0.3373, 0.9185], ["O", 0.4841, 0.4436, 0.8345], ["Al", 0.4671, 0.9086, 0.6876], ["Al", 0.1961, 0.6521, 0.6214], ["Al", 0.8981, 0.0846, 0.5806], ["Al", 0.2349, 0.7205, 0.8195], ["O", 0.2554, 0.8979, 0.5554], ["Al", 0.6377, 0.3028, 0.7576], ["O", 0.368, 0.6903, 0.5539], ["O", 0.5251, 0.5416, 0.6057], ["O", 0.5048, 0.655, 0.8683], ["Al", 0.883, 0.3895, 0.9266], ["O", 0.1228, 0.8961, 0.6268], ["Al", 0.6051, 0.8119, 0.6078], ["O", 0.8081, 0.3256, 0.6667], ["O", 0.8764, 0.126, 0.8334], ["O", 0.1361, 0.6534, 0.9653], ["O", 0.2702, 0.5947, 0.7154], ["O", 0.5206, 0.258, 0.7863], ["Al", 0.8272, 0.7885, 0.8601], ["Al", 0.946, 0.9545, 0.9315], ["O", 0.122, 0.4389, 0.6217], ["Al", 0.3125, 0.0805, 0.64], ["N", 0.3935, 0.3483, 0.5833], ["O", 0.778, 0.0175, 0.691], ["Al", 0.6944, 0.8009, 0.7808], ["O", 0.7459, 0.7059, 0.8905], ["O", 0.1531, 0.1657, 0.7409], ["O", 0.2777, 0.4029, 0.676], ["O", 0.8166, 0.2761, 0.9019], ["O", 0.4236, 0.8234, 0.7243], ["Al", 0.1399, 0.4297, 0.9088], ["O", 0.6247, 0.4487, 0.7498], ["O", 0.8685, 0.0114, 0.5369], ["O", 0.587, 0.2185, 0.8584], ["O", 0.3507, 0.2983, 0.4956]]}, "structure_after_r2scan": {"lattice_angstrom": [[12.272, 0.0, 0.0], [0.0, 12.272, 0.0], [0.0, 0.0, 32.708]], "sites_fractional": [["Ga", 0.0571, 0.0361, 0.4682], ["Ga", 0.2467, 0.2122, 0.4658], ["Ga", 0.9677, 0.4825, 0.4757], ["Ga", 0.2562, 0.7468, 0.4522], ["Ga", 0.4583, 0.9616, 0.4606], ["Ga", 0.7652, 0.2763, 0.4802], ["Ga", 0.5479, 0.512, 0.4763], ["Ga", 0.7286, 0.7311, 0.4653], ["Sb", 0.1197, 0.3692, 0.4303], ["Sb", 0.3753, 0.1168, 0.414], ["Sb", 0.1149, 0.8746, 0.4173], ["Sb", 0.3968, 0.6123, 0.4221], ["Sb", 0.6343, 0.3706, 0.4249], ["Sb", 0.8824, 0.1329, 0.4329], ["Sb", 0.6209, 0.872, 0.4219], ["Sb", 0.8742, 0.6209, 0.4229], ["Ga", 0.9994, 0.2522, 0.3781], ["Ga", 0.2447, 0.9953, 0.3716], ["Ga", 0.992, 0.7446, 0.3736], ["Ga", 0.2502, 0.4957, 0.3793], ["Ga", 0.5039, 0.2539, 0.3751], ["Ga", 0.7563, 0.0052, 0.3791], ["Ga", 0.5001, 0.7469, 0.3736], ["Ga", 0.7484, 0.498, 0.3754], ["Sb", 0.125, 0.125, 0.3283], ["Sb", 0.375, 0.375, 0.3283], ["Sb", 0.125, 0.625, 0.3283], ["Sb", 0.375, 0.875, 0.3283], ["Sb", 0.625, 0.125, 0.3283], ["Sb", 0.875, 0.375, 0.3283], ["Sb", 0.625, 0.625, 0.3283], ["Sb", 0.875, 0.875, 0.3283], ["Ga", 0.0, 0.0, 0.2814], ["Ga", 0.25, 0.25, 0.2814], ["Ga", 0.0, 0.5, 0.2814], ["Ga", 0.25, 0.75, 0.2814], ["Ga", 0.5, 0.0, 0.2814], ["Ga", 0.75, 0.25, 0.2814], ["Ga", 0.5, 0.5, 0.2814], ["Ga", 0.75, 0.75, 0.2814], ["Sb", 0.125, 0.375, 0.2345], ["Sb", 0.375, 0.125, 0.2345], ["Sb", 0.125, 0.875, 0.2345], ["Sb", 0.375, 0.625, 0.2345], ["Sb", 0.625, 0.375, 0.2345], ["Sb", 0.875, 0.125, 0.2345], ["Sb", 0.625, 0.875, 0.2345], ["Sb", 0.875, 0.625, 0.2345], ["Ga", 0.0, 0.25, 0.1876], ["Ga", 0.25, 0.0, 0.1876], ["Ga", 0.0, 0.75, 0.1876], ["Ga", 0.25, 0.5, 0.1876], ["Ga", 0.5, 0.25, 0.1876], ["Ga", 0.75, 0.0, 0.1876], ["Ga", 0.5, 0.75, 0.1876], ["Ga", 0.75, 0.5, 0.1876], ["Sb", 0.125, 0.125, 0.1407], ["Sb", 0.375, 0.375, 0.1407], ["Sb", 0.125, 0.625, 0.1407], ["Sb", 0.375, 0.875, 0.1407], ["Sb", 0.625, 0.125, 0.1407], ["Sb", 0.875, 0.375, 0.1407], ["Sb", 0.625, 0.625, 0.1407], ["Sb", 0.875, 0.875, 0.1407], ["Ga", 0.0003, 0.0001, 0.094], ["Ga", 0.2514, 0.2525, 0.0925], ["Ga", 0.9973, 0.5088, 0.0934], ["Ga", 0.2501, 0.7474, 0.0936], ["Ga", 0.5035, 0.9954, 0.0942], ["Ga", 0.7439, 0.254, 0.0959], ["Ga", 0.4986, 0.499, 0.0915], ["Ga", 0.7523, 0.7486, 0.091], ["Sb", 0.1264, 0.3904, 0.0475], ["Sb", 0.3962, 0.1395, 0.0487], ["Sb", 0.1302, 0.8763, 0.046], ["Sb", 0.3636, 0.6203, 0.0419], ["Sb", 0.6292, 0.376, 0.0448], ["Sb", 0.871, 0.1309, 0.0527], ["Sb", 0.626, 0.8744, 0.0447], ["Sb", 0.8874, 0.6341, 0.0404], ["Ga", 0.987, 0.2673, 0.0097], ["Ga", 0.2995, 0.9774, 0.0149], ["Ga", 0.0328, 0.7507, 0.9903], ["Ga", 0.2069, 0.5331, 0.9912], ["Ga", 0.5401, 0.2334, 0.9906], ["Ga", 0.7309, 0.0337, 0.005], ["Ga", 0.4721, 0.7703, 0.0019], ["Ga", 0.7902, 0.4699, 0.0016], ["O", 0.4416, 0.603, 0.7607], ["N", 0.9888, 0.0747, 0.9026], ["O", 0.2146, 0.9973, 0.8597], ["N", 0.8071, 0.7939, 0.6707], ["Al", 0.0948, 0.8927, 0.5694], ["Al", 0.3344, 0.8074, 0.58], ["O", 0.9546, 0.1727, 0.6089], ["Al", 0.7871, 0.9201, 0.6425], ["Al", 0.7145, 0.6471, 0.5435], ["Al", 0.4777, 0.6093, 0.5579], ["Al", 0.6592, 0.2114, 0.9005], ["Al", 0.3694, 0.3836, 0.9369], ["Al", 0.8457, 0.1939, 0.7861], ["Al", 0.4579, 0.8951, 0.9316], ["Al", 0.5728, 0.5605, 0.6491], ["O", 0.1532, 0.7466, 0.8643], ["Al", 0.5624, 0.5337, 0.8418], ["Al", 0.6617, 0.7671, 0.6919], ["O", 0.2243, 0.5669, 0.8027], ["O", 0.411, 0.8605, 0.8808], ["O", 0.7343, 0.5123, 0.5581], ["O", 0.9995, 0.9397, 0.8293], ["O", 0.4435, 0.0327, 0.8272], ["Al", 0.8572, 0.4497, 0.5494], ["O", 0.5181, 0.0191, 0.7006], ["O", 0.6309, 0.0761, 0.7722], ["Al", 0.3452, 0.1766, 0.9256], ["O", 0.5879, 0.7018, 0.5657], ["O", 0.8932, 0.3632, 0.9809], ["Al", 0.1612, 0.6604, 0.9089], ["Al", 0.0378, 0.2982, 0.6062], ["N", 0.5926, 0.3055, 0.6068], ["O", 0.2952, 0.6268, 0.9123], ["O", 0.2773, 0.5427, 0.6207], ["Al", 0.3219, 0.5357, 0.6719], ["Al", 0.4856, 0.4846, 0.7265], ["N", 0.3966, 0.1779, 0.6509], ["Al", 0.0817, 0.0404, 0.8554], ["N", 0.1818, 0.0867, 0.5004], ["Al", 0.4363, 0.7458, 0.7656], ["N", 0.0257, 0.4536, 0.7119], ["O", 0.3887, 0.0449, 0.9157], ["Al", 0.8326, 0.2577, 0.6195], ["O", 0.2992, 0.1061, 0.5835], ["O", 0.364, 0.2138, 0.7257], ["O", 0.7602, 0.1521, 0.5946], ["O", 0.3462, 0.7569, 0.8092], ["O", 0.5438, 0.7822, 0.8003], ["Al", 0.4578, 0.2998, 0.8455], ["O", 0.7379, 0.2767, 0.7812], ["O", 0.0084, 0.4811, 0.8086], ["O", 0.866, 0.0646, 0.7617], ["Al", 0.2064, 0.8562, 0.6596], ["Al", 0.9999, 0.5859, 0.6903], ["O", 0.0159, 0.8408, 0.9471], ["O", 0.7041, 0.8855, 0.5977], ["O", 0.3884, 0.2616, 0.9678], ["Al", 0.7068, 0.5436, 0.7622], ["Al", 0.2795, 0.9677, 0.509], ["O", 0.3327, 0.2389, 0.8231], ["Al", 0.2347, 0.4136, 0.5918], ["Al", 0.7517, 0.5609, 0.8992], ["O", 0.0827, 0.5475, 0.8894], ["O", 0.5531, 0.8305, 0.6588], ["Al", 0.8521, 0.7526, 0.7231], ["Al", 0.0885, 0.1478, 0.6909], ["Al", 0.4764, 0.1518, 0.6987], ["O", 0.24, 0.475, 0.5406], ["Al", 0.3588, 0.3004, 0.681], ["Al", 0.0344, 0.7973, 0.8348], ["Al", 0.032, 0.0226, 0.6306], ["O", 0.7695, 0.7706, 0.5194], ["Al", 0.1722, 0.1343, 0.5571], ["O", 0.8149, 0.9783, 0.9618], ["O", 0.6181, 0.9434, 0.5235], ["O", 0.9309, 0.8737, 0.7379], ["Al", 0.6069, 0.4362, 0.9323], ["Al", 0.3072, 0.5471, 0.7587], ["O", 0.6687, 0.5753, 0.8108], ["O", 0.1131, 0.7737, 0.7889], ["N", 0.4808, 0.4813, 0.5274], ["O", 0.6781, 0.2437, 0.522], ["Al", 0.0673, 0.1863, 0.929], ["O", 0.4134, 0.0169, 0.513], ["O", 0.7235, 0.0831, 0.8961], ["Al", 0.35, 0.2873, 0.7722], ["O", 0.8978, 0.9733, 0.6163], ["N", 0.7192, 0.6819, 0.7379], ["O", 0.121, 0.6483, 0.5706], ["O", 0.665, 0.4684, 0.6704], ["Al", 0.3545, 0.99, 0.8645], ["Al", 0.4328, 0.6274, 0.9175], ["O", 0.8673, 0.5646, 0.6649], ["O", 0.0761, 0.6508, 0.6545], ["O", 0.5894, 0.2949, 0.9362], ["O", 0.1544, 0.8478, 0.7068], ["O", 0.2681, 0.7588, 0.6249], ["O", 0.6597, 0.6722, 0.6414], ["Al", 0.0945, 0.2274, 0.7794], ["O", 0.1409, 0.2677, 0.5706], ["O", 0.2317, 0.4304, 0.9452], ["O", 0.1868, 0.3396, 0.7802], ["O", 0.6007, 0.2292, 0.7054], ["O", 0.4683, 0.4903, 0.939], ["O", 0.8551, 0.6773, 0.5858], ["O", 0.3282, 0.8741, 0.4718], ["O", 0.5939, 0.9188, 0.9322], ["O", 0.1067, 0.1712, 0.8299], ["Al", 0.6157, 0.329, 0.6624], ["Al", 0.8107, 0.6734, 0.6361], ["O", 0.0681, 0.0376, 0.572], ["O", 0.6499, 0.6196, 0.4914], ["Al", 0.511, 0.4063, 0.5803], ["O", 0.4785, 0.7373, 0.9471], ["O", 0.3883, 0.8955, 0.9817], ["Al", 0.8562, 0.1359, 0.8843], ["Al", 0.5093, 0.9881, 0.5508], ["O", 0.9599, 0.2813, 0.7745], ["Al", 0.6426, 0.203, 0.5704], ["O", 0.3694, 0.4186, 0.7505], ["O", 0.9833, 0.0532, 0.6827], ["Al", 0.2229, 0.6159, 0.534], ["Al", 0.7445, 0.9037, 0.5412], ["O", 0.6467, 0.8682, 0.7329], ["O", 0.3813, 0.2947, 0.8938], ["O", 0.3292, 0.9435, 0.6568], ["Al", 0.3553, 0.393, 0.5268], ["Al", 0.061, 0.7981, 0.7393], ["Al", 0.889, 0.9991, 0.7157], ["O", 0.0617, 0.2671, 0.6631], ["Al", 0.9783, 0.6799, 0.5558], ["O", 0.07, 0.1736, 0.9805], ["O", 0.0075, 0.8132, 0.5426], ["Al", 0.8628, 0.9754, 0.8083], ["O", 0.9532, 0.5519, 0.5286], ["O", 0.834, 0.893, 0.8937], ["N", 0.7738, 0.8586, 0.8123], ["Al", 0.9538, 0.4247, 0.7592], ["O", 0.5254, 0.1155, 0.5747], ["O", 0.1831, 0.663, 0.488], ["N", 0.7416, 0.4831, 0.9484], ["O", 0.1794, 0.3776, 0.8597], ["O", 0.9022, 0.3606, 0.5898], ["Al", 0.965, 0.5615, 0.8546], ["Al", 0.5442, 0.1182, 0.811], ["Al", 0.1132, 0.3957, 0.6745], ["Al", 0.4206, 0.2044, 0.5957], ["O", 0.9757, 0.6814, 0.7289], ["O", 0.1603, 0.0853, 0.6502], ["O", 0.4618, 0.5778, 0.6827], ["O", 0.4777, 0.3796, 0.6813], ["O", 0.6371, 0.4798, 0.8829], ["Al", 0.46, 0.7693, 0.8442], ["N", 0.9334, 0.7005, 0.8466], ["O", 0.2045, 0.193, 0.9078], ["Al", 0.6472, 0.0084, 0.7265], ["O", 0.4629, 0.8749, 0.5837], ["Al", 0.1492, 0.4463, 0.8136], ["Al", 0.8051, 0.4475, 0.6864], ["O", 0.8735, 0.4869, 0.8855], ["O", 0.8676, 0.3798, 0.5003], ["Al", 0.7204, 0.9544, 0.9196], ["Al", 0.2188, 0.2392, 0.8551], ["O", 0.8208, 0.4666, 0.7417], ["O", 0.6328, 0.1222, 0.9802], ["O", 0.0181, 0.3258, 0.9169], ["O", 0.4665, 0.4342, 0.8333], ["Al", 0.447, 0.8993, 0.6856], ["Al", 0.1752, 0.6444, 0.6197], ["Al", 0.878, 0.0726, 0.5777], ["Al", 0.2169, 0.709, 0.8175], ["O", 0.2372, 0.8877, 0.5522], ["Al", 0.6183, 0.2923, 0.7566], ["O", 0.352, 0.6819, 0.5525], ["O", 0.5039, 0.5353, 0.604], ["O", 0.4896, 0.6443, 0.8675], ["Al", 0.8686, 0.3796, 0.9253], ["O", 0.1027, 0.892, 0.6239], ["Al", 0.586, 0.8027, 0.6062], ["O", 0.7878, 0.3132, 0.6653], ["O", 0.859, 0.1149, 0.8317], ["O", 0.1246, 0.6451, 0.9641], ["O", 0.2527, 0.5892, 0.7131], ["O", 0.5011, 0.2502, 0.7856], ["Al", 0.8104, 0.7773, 0.8589], ["Al", 0.932, 0.9439, 0.9302], ["O", 0.1072, 0.4237, 0.6193], ["Al", 0.2959, 0.074, 0.6372], ["N", 0.3704, 0.3409, 0.5807], ["O", 0.76, 0.0081, 0.6884], ["Al", 0.677, 0.7921, 0.7793], ["O", 0.7298, 0.6941, 0.8891], ["O", 0.1304, 0.1485, 0.7396], ["O", 0.2583, 0.3951, 0.6753], ["O", 0.802, 0.2656, 0.9008], ["O", 0.4063, 0.818, 0.7238], ["Al", 0.1257, 0.4184, 0.9071], ["O", 0.6069, 0.4383, 0.7479], ["O", 0.841, 0.0053, 0.5345], ["O", 0.571, 0.2079, 0.8568], ["O", 0.3446, 0.2951, 0.4912]]}, "definitions": "The barrier for holes is the channel's valence edge less the insulator's, and that for electrons is the insulator's conduction edge less the channel's. By our own rule, the glass's valence edge passes over one filled level for every 20 anions, which in oxides usually puts it 0.2 to 0.7 eV under the highest, and with nitrogen can put it further. Its conduction edge passes over up to as many empty levels that are spread over fewer than ten atoms.", "run_times": ["r²SCAN and HSE06 on the channel's crystal in our DFT code (8 atoms): 64 s on 16 vCPUs (AMD EPYC).", "melt, quench and vibrations of the glass with PET-MAD, 6 runs (124 atoms): 1,336 to 3,092 s each on 4 vCPUs (AMD EPYC, Intel Xeon).", "r²SCAN relaxation of the glass in our DFT code, 6 runs (124 atoms): 96 to 401 s each on 16 vCPUs (AMD EPYC, Intel Xeon).", "levels of the glass in our DFT code, once with HSE06 and twice with dielectric-dependent PBE0, 6 runs (124 atoms): 102 to 258 s each on 16 vCPUs (AMD EPYC, Intel Xeon).", "melt and quench of the insulator on the channel with PET-MAD, 10 runs (289 atoms): 699 to 4,412 s each on 16 vCPUs (AMD EPYC, Intel Xeon).", "r²SCAN relaxation of the stack in our DFT code, 10 runs (289 atoms): 236 to 620 s each on 16 vCPUs (AMD EPYC, Intel Xeon)."]}